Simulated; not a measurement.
{"subject": "Segregation of W to the coincidence interface of Rh(111) with O-terminated α-quartz SiO2(0001)", "series": ["Guests at the coincidence interface of Rh(111) with O-terminated α-quartz SiO2(0001), in which the guest changes", "W at the interfaces of Rh (fcc), in which the other material or the faces that meet changes"], "method": "Plane-wave PAW r²SCAN, at a cutoff of 540 eV, with no spin–orbit coupling, zero-point energy or entropy. The periodic cell has 160 sites and one guest for every 0.81 nm² of the interface, 9.7 Å from its images. Its size is fixed, and its second interface, whose atoms are held, is 14.8 Å away across the Rh. The learned potential PET-MAD proposed forms at the interface from 41 starts. r²SCAN relaxed 7 of those forms, mostly the likeliest to be lowest. The perfect crystal, in a cell of 108 sites, was searched likewise. The starts had the guest both on sites and in holes, and an atom that it replaces goes to the perfect crystal. A guest beside a vacancy wasn't tried, and a large one may lie lower there. Nor was it tried on the sites of the SiO2 or inside that, where it may lie lower. Relaxations ran to 0.015 eV/Å, looser than the program's default, on 6 k-points with a Gaussian smearing of 0.25 eV. Each energy is a single point on 28 k-points, at a smearing of 0.15 eV, with a search for lower electronic states, extrapolated to no smearing. In those the program solves a few k-points and interpolates to the rest, which isn't its default, and the search's trials take a coarser mesh. The other cells' meshes are about as dense. The other methods are such single points on r²SCAN's lowest structures, scaled to their own volume of Rh: PBEsol (510 eV, lengths × 0.9943) and RPBE (510 eV, lengths × 1.0142). Neighbours are an element's atoms up to 1.25 times as far as its nearest. A segregation energy is a form's energy less that of the guest's lowest form in the perfect crystal, so a negative one means that the interface binds it. Whether the guest would dissolve or precipitate isn't tested.", "known_errors": "In our tests on 6 cases at interfaces, twice the area moved the lowest segregation energy by 0.04 eV on average (8% of the mean size, and at most 0.11 eV), and the change in the work of separation by 0.07 eV on average (8% of the mean size, and at most 0.18 eV). Harder searches on other potentials found a form over 0.05 eV lower, in the bulk or at the interface, in none of 20 random cases, and on the faces in 4 of 20. None of those tests had a compound wire or SiO2. ", "lab_check": "Too few measurements could be compared to pass or fail our segregation energies at interfaces. Against the only one, a loosely measured enthalpy at Al's interface with Al₂O₃, r²SCAN bound the guest too weakly, by 57% of the measured size.", "clean_interface": {"method": "r²SCAN", "surface_cells_of_wire_and_partner": [13, 4], "angle_between_their_shortest_lattice_vectors_deg": 13.9, "wire_strain_percent": 0, "partner_principal_strains_percent": [-1.5, -1.5], "wire_thickness_A": 14.8, "partner_thickness_A": 11.1, "wire_atoms_in_a_full_layer": 13, "wire_atoms_added_at_the_interface": 1, "wires_outer_layers": [{"atoms": 1, "spacing_from_the_partners_first_layer_A": -0.61}, {"atoms": 13, "spacing_from_the_partners_first_layer_A": 1.71}], "pairs_across_the_interface": {"Rh-O": {"shortest_A": 1.97, "within_2.5_A": {"pairs_per_nm2": 20.9, "mean_A": 2.13}}, "Rh-Si": {"shortest_A": 2.73, "within_3.04_A": {"pairs_per_nm2": 3.7, "mean_A": 2.9}}}, "parted_face": "The faces keep the interface's own arrangement or number of atoms, so they aren't both perfect.", "work_of_adhesion_against_a_perfect_face_J_m2": 3.69, "work_of_parting_one_layer_within_the_wire_J_m2": 4.72, "bonds_that_the_partners_bare_face_formed_A": {"O-O": [1.61, 1.61, 1.61, 1.61]}, "found_by": "learned potentials' searches over translations and the number of the wire's atoms, with the lowest forms relaxed in r²SCAN. The orientation and termination were chosen, and the interface was kept sharp."}, "in_the_perfect_crystal": [{"form": "in place of Rh", "r²SCAN": {"site_without_the_guest": {"neighbours": "12 Rh at a mean 2.69 Å", "Voronoi_volume_A3": 13.7}, "guest_to_neighbours_A": {"Rh": [2.67, 2.67, 2.67, 2.67, 2.67, 2.67, 2.67, 2.67, 2.67, 2.67, 2.67, 2.67]}, "guest_Voronoi_volume_A3": 13.5, "largest_move_of_the_host_A": 0.03, "guest_Bader_charge_e": 1.19, "guest_Hirshfeld_moment_muB": 0.0}, "PBEsol": {"guest_Hirshfeld_moment_muB": 0.0}, "RPBE": {"guest_Hirshfeld_moment_muB": 0.0}}], "at_the_interface": [{"form": "in place of Rh, 0.7 Å from the plane (the tightest site)", "such_places_per_nm2": 1.23, "r²SCAN": {"site_without_the_guest": {"neighbours": "2 O at a mean 2.09 Å and 9 Rh at a mean 2.76 Å", "Voronoi_volume_A3": 13.0}, "guest_to_neighbours_A": {"O": [1.99, 2.01], "Rh": [2.65, 2.65, 2.65, 2.67, 2.74, 2.75, 2.86, 2.87, 2.88]}, "guest_Voronoi_volume_A3": 12.4, "largest_move_of_the_host_A": 0.18, "guest_Bader_charge_e": 1.63, "guest_Hirshfeld_moment_muB": 0.0, "segregation_energy_eV": -1.13}, "PBEsol": {"guest_Hirshfeld_moment_muB": 0.0}, "RPBE": {"guest_Hirshfeld_moment_muB": 0.0}}, {"form": "in place of Rh, 0.9 Å from the plane", "such_places_per_nm2": 1.23, "r²SCAN": {"site_without_the_guest": {"neighbours": "1 O at a mean 2.01 Å and 9 Rh at a mean 2.67 Å", "Voronoi_volume_A3": 13.8}, "guest_to_neighbours_A": {"O": [1.87]}, "guest_Voronoi_volume_A3": 12.5, "largest_move_of_the_host_A": 0.86, "guest_Bader_charge_e": 1.54, "guest_Hirshfeld_moment_muB": 0.0, "segregation_energy_eV": -1.09}}, {"form": "in place of Rh, 0.9 Å from the plane", "such_places_per_nm2": 1.23, "r²SCAN": {"site_without_the_guest": {"neighbours": "1 O at a mean 2.00 Å and 9 Rh at a mean 2.68 Å", "Voronoi_volume_A3": 13.0}, "guest_to_neighbours_A": {"O": [1.87]}, "guest_Voronoi_volume_A3": 12.6, "largest_move_of_the_host_A": 0.93, "guest_Bader_charge_e": 1.53, "guest_Hirshfeld_moment_muB": 0.0, "segregation_energy_eV": -0.97}}, {"form": "in place of Rh, 1.0 Å from the plane", "such_places_per_nm2": 1.23, "r²SCAN": {"site_without_the_guest": {"neighbours": "1 O at a mean 2.04 Å and 9 Rh at a mean 2.65 Å", "Voronoi_volume_A3": 13.3}, "guest_to_neighbours_A": {"O": [1.9], "Rh": [2.58, 2.59, 2.59, 2.63, 2.63, 2.65, 2.65, 2.68, 2.71]}, "guest_Voronoi_volume_A3": 12.4, "largest_move_of_the_host_A": 0.47, "guest_Bader_charge_e": 1.52, "guest_Hirshfeld_moment_muB": 0.0, "segregation_energy_eV": -0.45}}, {"form": "in place of Rh, 0.9 Å from the plane", "such_places_per_nm2": 1.23, "r²SCAN": {"site_without_the_guest": {"neighbours": "1 O at a mean 2.20 Å and 9 Rh at a mean 2.69 Å", "Voronoi_volume_A3": 14.3}, "guest_off_that_site_A": 0.46, "guest_to_neighbours_A": {"O": [1.93, 2.1], "Rh": [2.62, 2.65, 2.7, 2.7, 2.71, 2.87, 2.93, 2.94, 3.05]}, "guest_Voronoi_volume_A3": 12.9, "largest_move_of_the_host_A": 0.66, "guest_Bader_charge_e": 1.65, "guest_Hirshfeld_moment_muB": 0.0, "segregation_energy_eV": -0.43}}, {"form": "in place of Rh, 1.0 Å from the plane", "such_places_per_nm2": 1.23, "r²SCAN": {"site_without_the_guest": {"neighbours": "2 O at a mean 2.42 Å and 9 Rh at a mean 2.67 Å", "Voronoi_volume_A3": 13.4}, "guest_off_that_site_A": 0.31, "guest_to_neighbours_A": {"O": [2.0, 2.17], "Rh": [2.6, 2.61, 2.63, 2.64, 2.7, 2.71, 2.79, 2.84, 2.86]}, "guest_Voronoi_volume_A3": 12.5, "largest_move_of_the_host_A": 0.27, "guest_Bader_charge_e": 1.56, "guest_Hirshfeld_moment_muB": 0.0, "segregation_energy_eV": -0.3}}, {"form": "in place of Rh, 0.9 Å from the plane (the roomiest site)", "such_places_per_nm2": 1.23, "r²SCAN": {"site_without_the_guest": {"neighbours": "1 O at a mean 2.27 Å and 9 Rh at a mean 2.69 Å", "Voronoi_volume_A3": 14.9}, "guest_to_neighbours_A": {"O": [2.03], "Rh": [2.55, 2.58, 2.61, 2.62, 2.65, 2.67, 2.71, 2.72, 2.73]}, "guest_Voronoi_volume_A3": 13.4, "largest_move_of_the_host_A": 0.35, "guest_Bader_charge_e": 1.4, "guest_Hirshfeld_moment_muB": 0.0, "segregation_energy_eV": 0.09}}], "lowest_form": {"segregation_energy_eV": {"r²SCAN": -1.13, "PBEsol": -1.1, "RPBE": -1.04}, "agreement": "The methods agree on the sign. In r²SCAN, PBEsol and RPBE the interface binds the guest. They span 0.09 eV, or 8% of the largest."}, "cohesion": {"method": "The cell is parted between its two materials by 13 Å of vacuum, with a dipole correction, and relaxed. The change in the work of separation is the guest's energy on the faces less that in its lowest form at the interface (Rice and Wang's measure), so a positive one strengthens it and a negative one embrittles it. This is ideal brittle parting, with no plasticity, and it matters only as far as the guest gathers there. r²SCAN relaxed 4 of the potential's forms on the faces. The two materials stay joined at the cell's second interface.", "lab_check": "This sort missed its lab check, of the sign of a guest's effect on adhesion. With the guest in the lowest form that counted on either face, r²SCAN (in some cases r²SCAN+rVV10) had the right sign in 12 of 13 cases where it lowers a measured adhesion, and in 6 of 11 where it raises one (3 of 11 before we found values on oxides' faces unsound, and stopped counting them). With the guest kept on the wire's face those were 9 of 13 and 9 of 11. Most of the measurements are loose, and a bare face can be far more reactive than a real one.", "doubts": ["The bare oxygen-rich face is far more reactive than a real one, and the lowest way of pairing its oxygens wasn't searched for.", "Some of these results are doubtful; see the notes after them."], "with_the_guest_on_the_face_of_the_wire": {"form": "in place of Rh, 1.9 Å beneath the outermost plane of the face of Rh, which is only of adatoms", "r²SCAN": {"site_without_the_guest": {"neighbours": "10 Rh at a mean 2.68 Å", "Voronoi_volume_A3": 17.3}, "guest_to_neighbours_A": {"Rh": [2.31, 2.56, 2.56, 2.6, 2.6, 2.67, 2.67, 2.68, 2.88]}, "guest_Voronoi_volume_A3": 15.3, "largest_move_of_the_host_A": 0.3, "guest_Bader_charge_e": 1.17, "guest_Hirshfeld_moment_muB": 0.02, "change_in_work_function_eV": 0.04, "segregation_energy_eV": -0.09}, "PBEsol": {"guest_Hirshfeld_moment_muB": 0.0}, "RPBE": {"guest_Hirshfeld_moment_muB": 0.0}, "change_in_work_of_separation_eV_per_guest": {"r²SCAN": 1.04, "PBEsol": 0.93, "RPBE": 0.92}, "at_this_coverage": {"r²SCAN": {"J_m2": 0.2, "percent_of_the_clean_work": 5.2}}, "agreement": "The methods agree on the sign. In r²SCAN, PBEsol and RPBE it raises the work of this parting, which may not be the easiest. They span 0.12 eV, or 12% of the largest."}, "with_the_guest_on_the_face_of_the_other_material": "No value is given. That parting may be the easier one.", "notes_on_the_results": {"doubts": ["In r²SCAN, on the faces, the cell without the guest is magnetic, which may be an artefact.", "So its faces are metastable, and the value of a guest that disturbs them is unsure by up to about 3.2 eV.", "The clean cell has one extra Rh atom in a pocket of the oxide, which the cut leaves as a loosely bound adatom. "]}}, "structure": {"about": "The lowest form at the interface, relaxed in r²SCAN, in Å, from the guest outwards. The interface is normal to z.", "cell": [[9.406, 2.327, 0.0], [-6.718, 6.982, 0.0], [1.248, 0.172, 25.909]], "atoms": "W 0.00 0.00 0.00; O -1.22 0.27 1.56; O 1.28 -0.16 1.55; Rh 1.33 -2.26 -0.36; Rh 2.63 0.07 -0.35; Rh -2.64 0.10 -0.27; Rh -1.35 -2.29 -0.21; Rh 1.30 2.40 -0.24; Rh -0.06 -1.45 -2.34; Rh 1.26 0.85 -2.42; Rh -1.39 2.50 -0.25; Rh -1.35 0.86 -2.40; Si -1.31 1.56 2.58; Si 1.87 -1.33 2.51; O 0.14 2.11 3.02; O 2.51 -2.43 1.45; O 2.91 2.10 1.37; O -2.12 2.75 1.83; Rh 2.65 -1.47 -2.49; Rh -2.71 -1.49 -2.43; Rh -0.02 3.17 -2.36; O 0.78 -2.08 3.43; O -1.85 -1.99 3.37; O -2.09 -3.65 1.43; Rh 3.97 -2.19 -0.30; O -2.06 1.08 3.93; O 3.05 -0.73 3.41; O -3.97 -1.81 1.70; Rh -4.05 2.33 -0.39; Rh -1.35 -3.82 -2.43; Rh 1.31 -3.82 -2.48; Rh 3.99 0.83 -2.45; Si -2.97 -2.78 2.50; Rh -4.04 0.80 -2.43; Rh 1.31 -0.69 -4.62; Rh -2.71 3.17 -2.47; Rh -1.37 -0.69 -4.61; Rh -0.03 1.62 -4.60; Si -0.58 -2.30 4.29; Si 1.04 2.23 4.35; O 0.99 0.82 5.13; O 2.53 2.66 3.89; Rh 5.34 0.13 -0.27; Rh -4.17 2.66 2.05; Rh -5.43 0.07 -0.35; O -4.49 0.84 3.04; Rh -0.03 -3.04 -4.63; Rh 2.67 1.64 -4.66; Rh -2.71 1.64 -4.66; O -0.56 -1.28 5.53; Si -3.57 0.82 4.43; Rh 5.34 -1.49 -2.40; Rh 2.66 -3.03 -4.62; Rh -2.71 -3.03 -4.63; Rh 4.01 -0.70 -4.62; Rh -4.04 -0.71 -4.62; Rh 1.31 3.95 -4.61; Si 4.22 -1.31 4.38; Si 0.12 -0.01 6.22; Rh -1.36 3.95 -4.63; O -0.66 -3.79 4.92; O -3.72 -0.62 5.09; O 0.52 3.38 5.35; Si -6.11 0.80 2.56; O 3.81 -2.79 4.87; O 5.61 -1.38 3.56; Rh -0.02 0.07 -6.82; O -6.20 2.33 1.98; O -1.07 0.87 6.84; Rh 6.68 -2.26 -0.25; O -4.01 1.97 5.48; O 4.26 -0.36 5.68; Rh -6.69 2.41 -0.22; Rh -6.75 0.85 -2.47; Rh -5.39 1.62 -4.63; Rh 1.32 -2.25 -6.82; Rh -1.36 -2.25 -6.82; Rh 2.66 0.07 -6.83; Rh -2.71 0.08 -6.83; Rh 1.32 2.40 -6.82; Rh -1.36 2.41 -6.83; O 1.10 -0.47 7.41; O 2.05 -2.87 6.90; Si -3.46 3.36 6.14; O 3.65 2.00 6.70; Si 4.84 1.01 6.28; O -2.25 3.13 7.20; Rh 4.01 -2.25 -6.83; Rh -4.05 2.40 -6.82; Si -1.46 1.95 7.98; Si 1.86 -1.73 8.06; O -3.60 -1.58 7.54; Rh 5.35 0.07 -6.83; Rh -5.40 0.07 -6.83; Si 3.18 3.01 7.87; O -1.34 -2.57 8.60; O -0.15 2.45 8.76; Rh -0.02 -1.47 -9.03; Rh -1.37 0.86 -9.02; Rh 1.32 0.85 -9.03; O 3.32 -1.27 8.52; O -2.43 1.30 9.08; O 2.38 2.14 8.94; Rh 2.67 -1.48 -9.01; Rh -2.71 -1.47 -9.02; Rh -0.03 3.18 -9.00; O 1.06 -2.26 9.35; O 6.78 -1.52 6.76; Rh 6.70 -2.25 -6.83; Rh 1.33 -3.80 -9.00; Rh -6.74 2.40 -6.83; Rh -1.36 -3.80 -9.03; Rh 4.01 0.85 -9.02; Rh -4.07 0.84 -9.01; Rh -2.72 3.17 -9.03; Si 1.03 1.95 9.78; O -4.97 1.39 8.59; Si -0.42 -2.56 9.92; O -7.11 1.83 7.17; Si 7.97 -2.34 6.05; Si 6.59 -0.57 8.06; O 0.86 0.50 10.46; Si -3.88 1.26 9.77; Rh 5.35 -1.48 -9.04; Si 4.25 -1.07 9.82; O 5.77 -1.22 9.27; O -1.15 -1.50 10.96; Rh -1.35 -0.67 -11.17; O 3.89 0.29 10.59; Rh -0.03 1.64 -11.17; Rh -6.75 0.87 -9.04; Rh 1.32 -0.68 -11.25; O -3.93 -0.07 10.66; O 1.10 3.03 11.03; O -0.30 -3.95 10.80; Rh 0.00 -3.01 -11.24; Rh 2.63 1.65 -11.24; Rh -2.73 1.64 -11.26; O -4.04 2.54 10.80; O 4.05 -2.27 10.93; Rh 2.66 -3.02 -11.17; Rh -2.70 -3.02 -11.18; Rh -4.07 -0.68 -11.18; Rh 4.01 -0.67 -11.25; Rh 1.34 3.98 -11.23; Rh -1.35 3.99 -11.24; Rh 1.21 0.27 12.45; Rh -5.43 1.65 -11.23; Rh -1.45 0.27 12.56; Rh -0.08 -2.00 12.65; Rh -0.18 2.59 12.57; Rh 2.61 -2.07 12.53; Rh -2.76 -2.07 12.54; Rh 2.52 2.57 12.55; Rh -2.84 2.52 12.53; Rh 3.89 0.28 12.54; Rh -4.16 0.19 12.58; Rh -5.49 2.57 12.27; Rh 5.26 -2.09 12.55; Rh 7.93 -2.02 12.53"}, "run_times": ["relaxations with the learned potential PET-MAD, which propose the guest's sites, 3 runs (108 to 160 atoms): 104 to 573 s each on 16 vCPUs (AMD EPYC).", "r²SCAN relaxation, 4 runs (108 to 109 atoms): 141 to 428 s each on 8 vCPUs (AMD EPYC).", "r²SCAN single point, with a search for lower electronic states, in the DFT code, 2 runs (108 to 160 atoms): 40 to 138 s each on one H100.", "r²SCAN single point, with a search for lower electronic states, in the DFT code, 8 runs (108 to 160 atoms): 514 to 1,486 s each on 16 vCPUs (AMD EPYC).", "PBEsol stresses of the perfect crystal, for its lattice, in the DFT code (1 atoms): 6 s on 16 vCPUs (AMD EPYC).", "PBEsol single point, with a search for lower electronic states, in the DFT code (108 atoms): 122 s on 16 vCPUs (AMD EPYC).", "PBEsol single point, with a search for lower electronic states, in the DFT code, 6 runs (108 to 160 atoms): 25 to 44 s each on one H200.", "RPBE stresses of the perfect crystal, for its lattice, in the DFT code (1 atoms): 5 s on 16 vCPUs (AMD EPYC).", "RPBE single point, with a search for lower electronic states, in the DFT code (108 atoms): 217 s on 16 vCPUs (AMD EPYC).", "RPBE single point, with a search for lower electronic states, in the DFT code, 3 runs (108 to 160 atoms): 22 to 65 s each on one H100.", "r²SCAN relaxation (160 atoms): 19 s on one H100.", "r²SCAN relaxation, 12 runs (160 atoms): 226 to 533 s each on 16 vCPUs (AMD EPYC, Intel Xeon).", "r²SCAN single point, with a search for lower electronic states, in the DFT code, 3 runs (160 atoms): 61 to 164 s each on one H200.", "RPBE single point, with a search for lower electronic states, in the DFT code, 3 runs (160 atoms): 27 to 59 s each on one H200.", "r²SCAN relaxation, 7 runs (160 to 161 atoms): 42 to 296 s each on one H200."]}